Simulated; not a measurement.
{"material": "amorphous Zn₄₆In₃₉Hf₁₅ oxide", "family": "amorphous oxide semiconductors", "design": {"base": "Zn", "second": "Hf", "second_percent": 15, "third": "In", "third_percent": 39, "fourth": null, "fourth_percent": 0}, "nominal_atomic_percent": {"Hf": 6.4, "In": 16.63, "O": 57.36, "Zn": 19.62}, "method": "One cell of this glass, which learned potentials quenched from the melt and DFT then relaxed. One cell's values scatter about the glass's. Springs kept the hot anions from pairing. So fast a quench leaves more disorder than a real glass has, and the composition may really crystallise or unmix. VASP then calculated the cells in r²SCAN+rVV10 at one k-point, without spin. A cell counts as relaxed if no force is over 0.15 eV/Å. A learned potential proposes how the ions follow a strain or a field, and directions in which it slides are pinned. That can leave one cell's modulus a fifth too high. The moduli are Voigt's averages, an upper bound. Neighbours are counted within 1.32 times the cation's usual distance to its three nearest anions, and their means are over the cations. The mean bond length averages each kind of bond's median. The formation energy is from the elements' crystals and molecules, whose runs had their own cutoff and k-meshes, with no correction. The electrons' responses are plain r²SCAN's. ε∞ is from our DFT code, by perturbation theory on a 3×3×3 mesh, with the cells as VASP had relaxed them. The ions' part of κ is VASP's, with Born charges from a finite field at one k-point. The spectrum is VASP's, of independent electrons on a 3×3×3 mesh, with the empty bands raised by HSE06's shift. Tauc's line is fitted where α is 30,000 to 200,000 per cm, and no gap is given where it ends well below the cells' lowest transitions. The index is at 633 nm, from our DFT code's ε∞, with that spectrum's dispersion.", "check_against_measurements": {"summary": "Against measurements on dense films and bulk glasses of oxides and oxynitrides, this method's mean error, and its root-mean-square error in a change, were: density 1% low and 5% (45 cases); Young's modulus 18% low and 21% (29 cases); index 1% high and 3% (34 cases); dielectric constant κ 3% low and 37% (76 cases); Tauc gap 13% low and 23% (31 cases, and 1 with no value). Over amorphous materials of all sorts, they were 1% high and 2% for 50 bond lengths, and 1% high and 13% for 53 coordination numbers. No formation energy or thermal conductivity was compared. Those cases had ε∞ from VASP's finite field at one k-point, so the index and κ with our DFT code's ε∞ haven't been compared with measurements.", "properties": {"density": {"bar": "met", "least_change_taken_as_resolved": "12%"}, "Young's modulus": {"bar": "missed, with an error in a change of 21% (23% among films), against a bar of 11% and 64% for predicting no change", "least_change_taken_as_resolved": "26%"}, "refractive index": {"bar": "missed, with an error in a change of 4.1% among films, against a bar of 3.5% and 19% for predicting no change", "least_change_taken_as_resolved": "7%"}, "dielectric constant κ": {"bar": "missed, with an error in a change of 37% (45% among films), against a bar of 15% and 90% for predicting no change", "least_change_taken_as_resolved": "57%"}, "mean bond length": {"bar": "missed, with an error in a change of 2.7% among films, against a bar of 2% and 22% for predicting no change", "least_change_taken_as_resolved": "4%"}, "mean coordination number": {"bar": "missed, with an error in a change of 13% (15% among films), against a bar of 10% and 69% for predicting no change", "least_change_taken_as_resolved": "17%"}}}, "atoms_in_the_cell": {"Hf": 6, "In": 16, "O": 55, "Zn": 19}, "density_g_per_cm3": 6.891, "youngs_modulus_gpa": 112.165, "mean_coordination": 5.098, "mean_bond_length_angstrom": 2.078, "formation_energy_ev_per_atom": -2.044, "static_dielectric_constant": 15.993, "refractive_index": 2.128, "bulk_modulus_gpa": 116.165, "shear_modulus_gpa": 41.882, "electronic_dielectric_constant": 4.323, "hse06_gap_between_levels_at_gamma_ev": 2.659, "failures": [], "structure_from_the_learned_potential": {"cubic_cell_side_angstrom": 10.688, "positions_angstrom": {"Hf": [[7.343, 3.764, 9.354], [3.032, 2.715, 5.304], [3.683, 5.049, 8.126], [9.564, 6.686, 1.852], [1.597, 0.262, 10.326], [0.478, 3.504, 3.495]], "In": [[7.176, 9.851, 5.35], [9.799, 0.064, 2.548], [0.025, 3.221, 0.563], [1.977, 9.057, 1.944], [10.196, 5.589, 9.125], [7.001, 9.003, 1.543], [2.146, 5.606, 0.612], [3.551, 10.124, 4.428], [4.67, 7.475, 2.917], [0.891, 2.828, 8.172], [8.871, 1.753, 5.93], [10.31, 8.492, 4.865], [3.879, 10.597, 7.603], [7.003, 10.573, 9.086], [1.424, 8.072, 7.888], [4.556, 8.137, 9.948]], "O": [[7.814, 3.001, 7.378], [0.198, 9.825, 0.968], [2.882, 0.724, 6.021], [3.619, 6.137, 9.847], [0.63, 9.643, 9.072], [7.339, 1.861, 10.031], [2.668, 3.438, 7.222], [7.873, 5.958, 2.605], [10.3, 2.086, 2.251], [0.0, 1.392, 6.919], [5.635, 7.45, 0.993], [0.286, 6.724, 0.262], [5.022, 5.485, 3.349], [6.599, 8.221, 8.819], [5.762, 9.962, 10.66], [10.321, 4.845, 2.189], [1.261, 4.362, 9.739], [7.954, 5.659, 8.395], [0.32, 6.538, 4.683], [5.215, 3.716, 8.639], [7.818, 0.16, 1.885], [2.522, 6.98, 2.179], [2.016, 6.168, 7.457], [9.61, 8.347, 2.91], [8.315, 8.086, 5.785], [5.103, 9.64, 5.939], [6.923, 1.248, 5.253], [8.243, 10.48, 7.422], [2.37, 0.74, 1.396], [2.052, 4.452, 4.627], [6.888, 3.156, 2.638], [8.46, 7.773, 0.432], [5.511, 0.992, 8.132], [9.176, 4.106, 10.196], [4.986, 3.293, 5.542], [4.096, 9.508, 2.535], [6.549, 4.943, 0.065], [1.378, 1.972, 4.369], [3.471, 7.787, 4.708], [4.864, 1.951, 0.855], [0.291, 1.711, 9.841], [0.643, 9.34, 6.442], [2.898, 9.227, 0.006], [10.376, 4.436, 7.313], [9.441, 10.655, 4.658], [1.404, 9.725, 3.838], [10.004, 7.522, 8.391], [1.971, 3.765, 1.757], [2.956, 1.11, 9.1], [6.564, 8.522, 3.614], [4.823, 5.995, 6.837], [9.557, 3.409, 4.727], [3.525, 8.601, 8.036], [4.016, 1.642, 3.719], [7.435, 5.257, 5.198]], "Zn": [[8.514, 4.716, 6.659], [5.849, 2.225, 3.944], [4.441, 7.809, 6.399], [8.082, 7.561, 7.667], [7.564, 6.981, 4.301], [8.189, 4.214, 3.619], [6.882, 1.766, 1.233], [7.05, 6.71, 10.138], [0.861, 5.368, 6.115], [0.876, 0.371, 5.352], [10.166, 8.495, 10.268], [6.027, 2.388, 6.895], [10.121, 10.341, 7.732], [5.483, 5.145, 5.198], [4.625, 2.136, 9.631], [4.289, 0.049, 1.013], [2.179, 6.45, 4.073], [3.281, 2.366, 2.008], [6.168, 4.942, 1.9]]}}, "structure_relaxed_by_dft": {"cubic_cell_side_angstrom": 10.662, "positions_angstrom": {"Hf": [[7.322, 3.76, 9.31], [3.036, 2.704, 5.29], [3.684, 5.047, 8.107], [9.537, 6.667, 1.827], [1.566, 0.269, 10.313], [0.487, 3.512, 3.5]], "In": [[7.166, 9.832, 5.339], [9.797, 0.059, 2.56], [10.653, 3.214, 0.577], [1.971, 9.022, 1.927], [10.201, 5.561, 9.099], [7.002, 8.973, 1.536], [2.162, 5.582, 0.618], [3.537, 10.106, 4.416], [4.66, 7.465, 2.908], [0.941, 2.773, 8.174], [8.857, 1.752, 5.929], [10.299, 8.46, 4.853], [3.848, 10.578, 7.599], [6.995, 10.563, 9.076], [1.429, 8.05, 7.886], [4.554, 8.135, 9.922]], "O": [[7.787, 2.993, 7.356], [0.191, 9.796, 0.965], [2.865, 0.729, 6.013], [3.62, 6.132, 9.824], [0.624, 9.626, 9.048], [7.354, 1.857, 9.999], [2.692, 3.43, 7.201], [7.831, 5.962, 2.571], [10.267, 2.079, 2.271], [0.009, 1.382, 6.912], [5.624, 7.427, 0.986], [0.306, 6.702, 0.261], [4.979, 5.472, 3.336], [6.563, 8.202, 8.791], [5.756, 9.949, 10.648], [10.246, 4.812, 2.189], [1.282, 4.321, 9.733], [7.933, 5.64, 8.357], [0.314, 6.496, 4.662], [5.205, 3.705, 8.6], [7.826, 0.154, 1.864], [2.524, 6.959, 2.176], [2.003, 6.139, 7.456], [9.577, 8.318, 2.905], [8.303, 8.068, 5.767], [5.096, 9.64, 5.929], [6.911, 1.251, 5.245], [8.212, 10.451, 7.403], [2.357, 0.747, 1.397], [2.055, 4.445, 4.632], [6.884, 3.154, 2.619], [8.444, 7.744, 0.404], [5.478, 0.99, 8.146], [9.132, 4.14, 10.204], [4.982, 3.286, 5.511], [4.076, 9.485, 2.521], [6.48, 4.915, 0.043], [1.386, 1.962, 4.34], [3.464, 7.78, 4.702], [4.853, 1.975, 0.853], [0.227, 1.694, 9.84], [0.662, 9.298, 6.422], [2.885, 9.22, 10.645], [10.363, 4.382, 7.319], [9.411, 10.625, 4.664], [1.379, 9.695, 3.816], [9.99, 7.491, 8.369], [1.955, 3.769, 1.789], [2.88, 1.167, 9.048], [6.544, 8.517, 3.605], [4.825, 5.994, 6.825], [9.536, 3.418, 4.742], [3.516, 8.579, 8.019], [4.018, 1.614, 3.713], [7.425, 5.25, 5.171]], "Zn": [[8.519, 4.697, 6.616], [5.85, 2.218, 3.925], [4.461, 7.811, 6.388], [8.057, 7.533, 7.638], [7.554, 6.971, 4.283], [8.191, 4.213, 3.583], [6.901, 1.776, 1.226], [7.025, 6.674, 10.092], [0.849, 5.328, 6.111], [0.873, 0.373, 5.347], [10.135, 8.479, 10.229], [5.992, 2.37, 6.88], [10.09, 10.292, 7.691], [5.475, 5.14, 5.183], [4.584, 2.144, 9.614], [4.286, 0.072, 1.024], [2.192, 6.423, 4.08], [3.268, 2.369, 2.015], [6.131, 4.935, 1.883]]}}, "run_times": ["r²SCAN response to a field in our DFT code, 4 runs (96 to 99 atoms): 28 to 40 s each on one H100."]}